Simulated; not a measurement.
{"formula": "Na2AgYCl6", "space_group": "R3", "property": "refractive index and optical absorption", "method": {"name": "r²SCAN+rVV10 by independent particles, moved to HSE06's gap, without excitons, local fields, phonons or spin–orbit coupling", "program": "dft", "known_error": "In our tests on 54 crystals with direct gaps over 1.2 eV, it missed the refractive index measured below the gap by 3% on average, while Abbe numbers were about a quarter too high, and absorption near the edge was often only half the measured."}, "notes": ["The onsets rest on HSE06's gap, which is too narrow in such halides, and leave out excitons, which lower a real edge and so take back part of that error. In our tests on five, that gap lay from 1.5 eV under the measured edge of absorption to 0.3 above it.", "Coordinates of k are in the reciprocal axes of the conventional cell.", "The remaining notes are on the crystal's structure and ground state.", "r²SCAN+rVV10 puts Cu's and Ag's filled d levels too high, so such a compound's gap is typically 1 to 2 eV too narrow, and can close."], "structure": {"cell": {"a": 6.863, "c": 18.383}, "sites": [["Na", "3a", 0, 0, 0], ["Na", "3a", 0, 0, 0.4916], ["Ag", "3a", 0, 0, 0.2015], ["Y", "3a", 0, 0, 0.6909], ["Cl", "9b", 0.0337, 0.3417, 0.765], ["Cl", "9b", 0.0345, 0.6706, 0.266]], "relaxed_in": "r²SCAN+rVV10", "starting_structure": "a calculated one from the Alexandria database"}, "values": {"refractive_index_at_long_wavelengths": 1.72, "electronic_permittivity": 2.97, "refractive_index_at_589_nm": 1.75, "birefringence_at_long_wavelengths": 0.004, "birefringence_at_589_nm": 0.004, "abbe_number": 39, "onset_of_direct_absorption_at_1_per_μm_eV": 5.47, "onset_above_band_gap_eV": 0.18, "onset_of_direct_absorption_at_10_per_μm_eV": 5.73, "direct_absorption_at_589_nm_per_μm": 0, "efficiency_of_an_ideal_solar_cell_0.5_μm_thick_by_direct_absorption_percent": 0.0}, "ground_state": {"method": "r²SCAN+rVV10", "program": "dft", "energy_above_hull_meV_per_atom": 13, "magnetic_order": "none"}, "notes_on_the_results": {"notes": ["Every transition is moved up by 1.14 eV, which makes the least direct gap 5.42 eV, as in HSE06. The band gap in HSE06 is 5.30 eV, and without phonons nothing is absorbed between the two.", "The transition across r²SCAN+rVV10's least direct gap, at the zone-boundary point k = (0, 0.5, 1), is weak: its Kane energy 2|p|²/m is 0.03 eV, as a mean over polarisations. The first transition at that point whose mean Kane energy is 1 eV or more lies 1.90 eV higher.", "The polarisations' onsets lie close together: their spread, from where one reaches 1 per μm to where all do, is 0.01 eV.", "Up to 12 eV, the mean ε₂, smoothed by 0.1 eV, has peaks of 1.7 at 6.0 eV, 4.5 at 7.6 eV, 3.2 at 9.6 eV and 3.6 at 10.6 eV."]}, "run_times": {"this_property": ["HSE06 single point with band energies (10 atoms, 25 k-points, bands at 4 k-points): 11 s on 16 vCPUs (AMD EPYC).", "r²SCAN+rVV10 single point with independent-particle optics (10 atoms, 4×4×4 k-mesh, 96 bands, k·p interpolation between the k-points): 93 s on 4 vCPUs (Intel Xeon).", "r²SCAN+rVV10 single point with independent-particle optics (10 atoms, 4×4×4 k-mesh, 1 k-point for the optics, 29 empty bands): 50 s on 4 vCPUs (Intel Xeon).", "Together these used 12 vCPU-minutes."]}}